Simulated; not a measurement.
{"formula": "Tl3IrF7", "space_group": "Cm", "property": "magnetic ground state among collinear orders", "method": {"name": "r²SCAN+rVV10", "program": "The DFT code, and the DFT code for spin–orbit coupling, in r²SCAN's locally collinear form", "known_error": "On insulators without a U in our tests, it told rightly whether a magnet has a net moment or is an antiferromagnet in 124 of 135, missed measured ordered moments by 0.4 μB on average, and gave an order to 9 of 22 that really have none. Its competing phases and elements may have used any of our builds. Put on one zero, their energies agreed within 0.13 meV per atom in nine of ten, but about one magnetic run in fifty ended in another state."}, "notes": ["The moments are spins alone, and a site's is that within a sphere whose radius is about 0.4 of its atom's shortest bond. That holds only a third to three quarters of a 4d or 5d ion's spin.", "A label such as F2 counts that element's sites, in the structure's order.", "The values with spin–orbit coupling rest on a further run, with no atom moved and the spins started along c. All the others leave it out.", "The ground state's two gaps alone don't show whether spin–orbit coupling has inverted the bands.", "Without a U, the gap in r²SCAN+rVV10 of a compound with moments on an open d shell can be several times too narrow.", "The magnetic orders were compared without spin–orbit coupling, which is strong on Ir, and can change which is lowest."], "caution": "Some of these results are doubtful; see the notes after them.", "values": {"magnetic_order": "antiferromagnetic", "kind_of_order_is_decided_in_this_method": true, "net_moment_μB_per_formula_unit": 0.0, "site_moments_μB": {"Ir": [0.49, -0.49], "F2": [0.05, -0.05], "F3": [0.07, -0.07]}, "with_spin_orbit": {"sizes_of_spin_moments_μB": {"Ir": 0.07}}, "without_it_on_the_same_k_points": {"sizes_of_spin_moments_μB": {"Ir": 0.49}}, "list_of_orders": [{"order": "the ground state's order (spins opposed in none of the Ir–Ir pairs at 5.82 Å and all at 6.81 Å)", "energy_meV_per_magnetic_atom": -2.1}, {"order": "spins opposed in half of the Ir–Ir pairs at 5.82 Å and all at 6.81 Å", "energy_meV_per_magnetic_atom": -1.8}, {"order": "spins opposed in all of the Ir–Ir pairs at 5.82 Å and all at 6.81 Å", "energy_meV_per_magnetic_atom": -1.1}, {"order": "parallel spins", "energy_meV_per_magnetic_atom": 0}]}, "structure": {"cell": {"a": 8.318, "b": 8.142, "c": 6.811, "beta": 117.64}, "sites": [["Tl", "2a", 0, 0, 0], ["Tl", "4b", 0.0011, 0.2497, 0.5396], ["Ir", "2a", 0.5032, 0, 0.0613], ["F", "2a", 0.0399, 0, 0.3649], ["F", "2a", 0.3646, 0, 0.2246], ["F", "2a", 0.6442, 0, 0.904], ["F", "4b", 0.1519, 0.3242, 0.2585], ["F", "4b", 0.3495, 0.1742, 0.8684]], "relaxed_in": "r²SCAN+rVV10", "starting_structure": "a calculated one from the Alexandria database"}, "ground_state": {"method": "r²SCAN+rVV10", "program": "The DFT code, and the DFT code for spin–orbit coupling, in r²SCAN's locally collinear form", "energy_above_hull_meV_per_atom": 45}, "notes_on_the_results": {"notes": ["By their coarse meshes of k-points, the list's energies can be several meV off.", "Spins are parallel out to 5.82 Å, and opposed in all of the Ir–Ir pairs at 6.81 Å and in all at 7.35 Å. The spins form alternating (001) layers, 6.0 Å apart.", "This is the lowest state found from 11 collinear starts. The list's distances and energies, per Ir, are from rougher runs with fewer k-points, on the structure relaxed from parallel spins. With the full k-points, and relaxed only where that promised a gain, this state lies 2.0 meV per Ir below parallel spins. Relaxing this order promised next to no gain, so its structure is the one to which the parallel start relaxed. The list leaves out further states, from +0.5 up.", "The two runs' gaps are 0.62 eV with the coupling and 0.36 eV without it. The gap with the coupling is given as it stands, so its difference from the ground state's own gap includes the change of PAW data. The spins' common axis was held where it started, and another may be lower in energy. The DFT code warned that the run with the coupling may be on a saddle point, so there may be a lower state.", "With spin–orbit coupling, Ir's spin density can point many ways within each atom, and r²SCAN has no unique form for that. The run with it takes the locally collinear form, which follows the spin's direction at each point. The gap and Ir's spin can depend strongly on that choice, and on the code. The projected form, which is the DFT code's default and takes only the spin along one axis, tends to give narrower gaps, and the multicollinear form wider ones. None is known to be the most accurate.", "The integral of the spin density's size, whatever its direction, is 1.06 μB per formula unit with the coupling and 1.07 without it."]}}